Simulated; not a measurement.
{"formula": "La8CoNi2Rh", "space_group": "P2/m", "property": "Bader charges", "method": {"name": "r²SCAN, with Bader's analysis of the density", "program": "our DFT code", "known_error": "In our tests on over 100 crystals, our DFT code's and VASP's mean charges of an element differed by 0.01 e in the median, and by about 0.3 e at most, in perchlorates, where our DFT code's match a calculation with all the electrons."}, "notes": ["Sites are numbered by element in the order of the structure's list, and are given only where an element's atoms differ by 0.05 e or more.", "A Bader charge is not an oxidation state: in a salt it's usually smaller, and in an alloy it also counts how the atoms share the space.", "Our own script averages the atoms' charges, and gives any maximum of the density on a bond between two like atoms of a non-metal or metalloid to those atoms.", "Electrons between the atoms, as in an electride, count as an atom's unless the density has a maximum there.", "The remaining notes are on the crystal's structure and ground state.", "r²SCAN puts the magnetic metals Cr, Fe and Co too low in energy beside many of their compounds, so one that has been made can seem unstable, most of all where that element is among its competing phases."], "caution": "The crystal's structure or ground state is in some doubt; see the notes after the results.", "values": {"mean_charges_e": {"La": 0.93, "Co": -1.79, "Ni": -1.77, "Rh": -2.07}, "charges_of_unlike_sites_e": {"La1": 0.88, "La2": 0.95, "La3": 0.94}, "mean_basin_volumes_Å3": {"La": 30.6, "Co": 27.8, "Ni": 30.6, "Rh": 35.4}}, "structure": {"cell": {"a": 6.408, "b": 8.459, "c": 6.814, "beta": 91.82}, "sites": [["La", "2m", 0.3724, 0, 0.2624], ["La", "2n", 0.3846, 0.5, 0.2603], ["La", "4o", 0.1294, 0.2397, 0.7729], ["Co", "1a", 0, 0, 0], ["Ni", "2l", 0.5, 0.2508, 0.5], ["Rh", "1b", 0, 0.5, 0]], "relaxed_in": "r²SCAN", "starting_structure": "a calculated one from the Alexandria database"}, "ground_state": {"method": "r²SCAN", "program": "our DFT code", "energy_above_hull_meV_per_atom": 70, "magnetic_order": "ferromagnetic", "kind_of_order_is_decided_in_this_method": false}, "notes_on_the_results": {"notes": ["The remaining notes are on the crystal's structure and ground state.", "The magnetic order is undecided, since no order with opposed spins was tried. DFT often gives a metal weak moments that the real one lacks, so this one's may not be real."]}, "run_times": {"this_property": ["Our DFT code, r²SCAN single point with Bader charges, 2 runs (12 atoms, 240 k-points, spin-polarised): 2.0 to 2.5 min each on 16 vCPUs (AMD EPYC)."]}}